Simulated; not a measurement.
{"formula": "Na2ZnGeS4", "space_group": "I-4", "property": "refractive index and optical absorption", "method": {"name": "r²SCAN by independent particles, moved to HSE06's gap, without excitons, local fields, phonons or spin–orbit coupling", "program": "dft", "known_error": "In our tests on 54 crystals with direct gaps over 1.2 eV, it missed the refractive index measured below the gap by 3% on average, while Abbe numbers were about a quarter too high, and absorption near the edge was often only half the measured."}, "notes": ["The onsets share the error of HSE06's gap. In our tests on 150 semiconductors to which it gave 1 to 4 eV, HSE06 missed the measured gap by 0.3 eV on average, and was up to about 1 eV too narrow in ionic ones.", "The remaining notes are on the crystal's structure and ground state.", "The gap in r²SCAN is typically 20 to 30% too narrow, by our tests."], "values": {"refractive_index_at_long_wavelengths": 2.11, "electronic_permittivity": 4.46, "refractive_index_at_589_nm": 2.2, "refractive_index_at_589_nm_by_polarisation": {"across c": 2.22, "along c": 2.16}, "birefringence_at_long_wavelengths": 0.057, "birefringence_at_589_nm": 0.056, "abbe_number": 18, "onset_of_direct_absorption_at_1_per_μm_eV": 3.74, "onset_above_band_gap_eV": 0.09, "onset_of_direct_absorption_at_10_per_μm_eV": 4.26, "direct_absorption_at_589_nm_per_μm": 0, "efficiency_of_an_ideal_solar_cell_0.5_μm_thick_by_direct_absorption_percent": 0.5}, "structure": {"cell": {"a": 6.353, "c": 9.014}, "sites": [["Na", "2a", 0, 0, 0], ["Na", "2c", 0, 0.5, 0.25], ["Zn", "2b", 0, 0, 0.5], ["Ge", "2d", 0, 0.5, 0.75], ["S", "8g", 0.1847, 0.2654, 0.6217]], "relaxed_in": "r²SCAN", "starting_structure": "a calculated one, made by putting other elements into a structure from the Materials Project or the Crystallography Open Database and relaxing it with the learned potential PET-OMat"}, "ground_state": {"method": "r²SCAN", "program": "dft", "energy_above_hull_meV_per_atom": 11, "magnetic_order": "none"}, "notes_on_the_results": {"notes": ["Every transition is moved up by 0.59 eV, which makes the least direct gap 3.65 eV, as in HSE06. That is also its band gap.", "The transition across r²SCAN's least direct gap, at Γ, is allowed: its Kane energy 2|p|²/m is 2.61 eV, as a mean over polarisations (0.00 across c and 7.8 along c).", "Some polarisation reaches 1 per μm at 3.66 eV, and at 4.11 eV all of them do, a spread of 0.45 eV. By axis, it is first reached at 4.11 eV across c and 3.66 eV along c.", "Up to 11 eV, the mean ε₂, smoothed by 0.1 eV, has 5 peaks, of which the lowest in energy and the most prominent are 3.4 at 4.5 eV, 7.4 at 6.5 eV, 8.1 at 7.2 eV and 6.1 at 8.7 eV."]}, "run_times": {"this_property": ["HSE06 single point with band energies (8 atoms, 3×3×3 k-mesh, bands at 5 k-points): 13 s on 16 vCPUs (AMD EPYC).", "r²SCAN single point with independent-particle optics (8 atoms, 5×5×5 k-mesh, 69 bands, k·p interpolation between the k-points): 49 s on 4 vCPUs (Intel Xeon).", "r²SCAN single point with independent-particle optics (8 atoms, 5×5×5 k-mesh, 1 k-point for the optics, 16 empty bands): 13 s on 4 vCPUs (Intel Xeon).", "Together these used 7.6 vCPU-minutes."]}}